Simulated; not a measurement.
{"step": "Si2H6* → 2 SiH3*", "covered_by": "PF3*, 5 in the cell, or 4.3 a nm²", "face": "CoSi(100)", "about": "Part of a network of reactions for the thermal atomic layer deposition of CoSi on itself. The slab was cut from the crystal at rev-vdW-DF2's lattice (a = 4.419 Å), and is 7.5 Å thick, with its lowest 50% of atoms held and Co and Si outermost. In rev-vdW-DF2 it had the lowest surface energy, by only 1 to 3%, of 29 endings of 6 low-index faces that aren't polar, each in its smallest cell, at chemical potentials midway between those of the film's equilibria with its two neighbouring solids. In rev-vdW-DF2's tests of this slab with Cl, CO and an adatom, a finer k-mesh than the energies' moved an energy of adsorption by up to 0.008 eV (0.5%), a wider cell (where the site was the same) by 0.005 eV (0.3%), and more held layers by 0.01 eV (0.7%), where the percentages are of those energies' mean size. The clean slab has no moment in rev-vdW-DF2, but r²SCAN+rVV10 has a magnetic state that is 20 meV an atom lower, which isn't used.", "method": "Plane-wave PAW DFT in our DFT code. rev-vdW-DF2 made the structures and vibrations, from starts that learned potentials proposed, and r²SCAN+rVV10, optB88-vdW and RPBE are single points on those structures. optB88-vdW is close kin to rev-vdW-DF2, so their agreement shows little. RPBE has no dispersion, so it binds large fragments too weakly, to the slab and to each other. A star marks what is adsorbed. Energies are electronic, with no zero-point energy unless they say so. PET-MAD ran with D3 dispersion. The slab is Co48Si48, with its lowest 48 atoms held, in a cell of 1.17 nm² by 25 Å, with a dipole correction. Its k-mesh is 2×2 shifted for structures and 3×3 for energies, which are extrapolated from a Gaussian smearing of 0.2 eV. Each energy had a search for lower electronic states. rev-vdW-DF2's also tested for a magnet, and the other methods have spin only where it found one. In a bond or a structure the slab's atoms are marked (s) and the layer's (l), and z is from the slab's highest atom under the layer alone. Atoms count as bonded within 1.22 times the sum of their covalent radii plus 0.1 Å, and hollows of different stacking aren't told apart. Wavenumbers are with the slab held still, so by the reduced mass the stretch of a bond to one of its atoms is too low, by up to about half where that atom is much the lighter. The layer is held still too, so the stretch of a heavy atom's bond to one of its light atoms can be several times too low. The layer's copies are spectators, and whatever the equation names is added to them. Every structure has that same count, which stay whole on the slab but are arranged anew, and its energy is taken against the layer alone, as its own search arranged it, which needn't be the lowest way. What is added can squeeze the spectators into the rest of a small cell, which can cost more than on a wide face at this coverage. Only a metal atom that is added, bare or in a complex, may bond to spectators, and not if one of its ligands is their like. Any other bond to one counts as another species, and so as another step. Whether such a layer would form, or last at a process's temperature, isn't tested here. Each reactant and product is at its lowest found, in a cell of its own with the whole layer. But Si2H6* was sought by landing the free molecule, so a lower form may lie behind a barrier. A path may pass through such a form, and the values still count from the given one.", "the_layer_alone_in_rev-vdW-DF2": {"copies_by_their_bonds": {"P to 1 Co": 5}}, "search": "The learned potential PET-MAD began 36 scans and 80 guesses with the bonds half made, tried tops in 128 further arrangements of the spectators, and refined the lowest. DFT tried 3 of its lowest paths, and a lower one may exist. Moves between sites, of the spectators too, are taken to be faster than the step.", "known_errors": ["Against 15 barriers of small molecules on Ru, Rh, Ir and NiAl, derived from measurements (three are those of functionals that match molecular beams, one of them RPBE), the mean absolute error was 0.41 eV (46% of the mean size) in rev-vdW-DF2, 0.50 (55%) in r²SCAN+rVV10, 0.35 (39%) in optB88-vdW and 0.16 (18%) in RPBE. On average rev-vdW-DF2 put the 7 from the gas 0.56 eV (77%) too low, the 5 splittings on the surface 0.29 eV (31%) too low and the 3 recombinations 0.28 eV (22%) too high. In rev-vdW-DF2, 29 differences between them of over 0.2 eV (0.87 on average) were 58% off, and 86% had the right sign. So rev-vdW-DF2 missed our pass mark (0.2 eV and 25%, with differences under 50% off and 85% right in sign). RPBE met it. Trends between faces are barely tested. No measured case had a halogen, a precursor or a large ligand, or was on Mo or a silicide.", "That check is of clean faces. Among spectators only two values were checked, water's binding among O on Ru and CO's barrier to burning among O on Rh (with 0.44 of a layer, against the measured 0.5), and the mean absolute error was 0.18 eV (20% of the mean size) in rev-vdW-DF2, 0.33 (37%) in r²SCAN+rVV10, 0.18 (21%) in optB88-vdW and 0.27 (30%) in RPBE. These are too few for a pass.", "A lower arrangement may exist. A fragment that is no step's reactant has seldom had such a start.", "Of 161 random states and tops on covered faces, a search twice as long from another seed found one lower by over 0.1 eV for 29 (18%), by 1.12 eV at most, and only a higher one for 25. It found one for 1 of the 2 that had none.", "In 14 random cases with no spin in the narrower cells, VASP's r²SCAN+rVV10 gave the saddles' heights over their two ends within 0.008 eV of this program's on average (1.0% of their mean size), and 0.04 eV at worst."], "outcome": "The top is a saddle that was converged on DFT's forces, with a negative curvature along its mode. DFT relaxations from its two sides gave the structures before and after it. Those could stop at 0.05 eV/Å, so either may be a shelf and no true minimum.", "top_above_the_reactants_eV": {"covered": {"rev-vdW-DF2": 1.75, "r²SCAN+rVV10": 1.64, "optB88-vdW": 2.05, "RPBE": 2.53, "range": "0.89 eV, 45% of their mean size (0.41 eV without RPBE)"}, "clean": {"rev-vdW-DF2": 0.52, "r²SCAN+rVV10": 0.61, "optB88-vdW": 0.49, "RPBE": 0.61}}, "top_above_the_free_molecule_eV": {"covered": {"rev-vdW-DF2": 0.63, "r²SCAN+rVV10": 0.33, "optB88-vdW": 0.88, "RPBE": 2.56, "range": "2.23 eV, 203% of their mean size (0.55 eV without RPBE)", "signs": "agree"}, "clean": {"rev-vdW-DF2": -1.74, "r²SCAN+rVV10": -2.06, "optB88-vdW": -1.56, "RPBE": -0.72}}, "top_above_the_products_eV": {"covered": {"rev-vdW-DF2": 2.58, "r²SCAN+rVV10": 2.8, "optB88-vdW": 2.52, "RPBE": 2.74, "range": "0.28 eV, 11% of their mean size (0.28 eV without RPBE)"}, "clean": {"rev-vdW-DF2": 0.78, "r²SCAN+rVV10": 0.96, "optB88-vdW": 0.62, "RPBE": 0.71}}, "reaction_energy_eV": {"covered": {"rev-vdW-DF2": -0.82, "r²SCAN+rVV10": -1.17, "optB88-vdW": -0.46, "RPBE": -0.21, "range": "0.96 eV, 144% of their mean size (0.71 eV without RPBE)", "signs": "agree"}, "clean": {"rev-vdW-DF2": -0.26, "r²SCAN+rVV10": -0.35, "optB88-vdW": -0.13, "RPBE": -0.09}}, "rise_of_the_top_from_the_clean_face_eV": {"rev-vdW-DF2": 2.38, "r²SCAN+rVV10": 2.4, "optB88-vdW": 2.44, "RPBE": 3.28, "range": "0.90 eV, 34% of their mean size (0.06 eV without RPBE)", "signs": "agree"}, "entrance": "PET-MAD pressed the molecule through the layer onto the slab and lifted it off in several ways, and DFT relaxed only the highest point of the lowest one or two, with the height of its centre held and springs that keep its bonds from stretching far, which can raise it. A point whose layer then moved by over 0.8 Å is passed over, so the easiest way in may be lower. It lay 4.6 Å from the slab, and at -0.19 eV against the free molecule in rev-vdW-DF2. So no clear barrier over the gas was seen, but the potential may hide one further in.", "rates": {"about": "By transition-state theory, at kT/h over the highest in free energy of the top and the two sides, with no tunnelling, diffusion or count of equivalent paths. Where two fragments meet, a constant is per site, and is to be multiplied by both coverages. The adsorbate's atoms vibrate harmonically on a rigid slab, with imaginary modes and those under 50 cm⁻¹ raised to that, which understates the entropy of what is loosely bound. They leave out the layer's own vibrations and the entropy of its arrangements.", "°C": [200, 300, 400], "forward": {"rev-vdW-DF2_zero_point_change_to_the_top_eV": 0.01, "rev-vdW-DF2_prefactor_over_the_top_at_300_°C_per_s": "2.1e+11", "log10_rate_constant_per_s": {"rev-vdW-DF2": [-7.5, -4.2, -1.9], "r²SCAN+rVV10": [-6.2, -3.2, -1.1], "optB88-vdW": [-10.6, -6.8, -4.2], "RPBE": [-15.8, -11.1, -7.8], "range": [9.6, 7.9, 6.7], "range_without_RPBE": [4.4, 3.6, 3.1]}}, "backward": {"rev-vdW-DF2_zero_point_change_to_the_top_eV": -0.01, "rev-vdW-DF2_prefactor_over_the_top_at_300_°C_per_s": "5.7e+12", "log10_rate_constant_per_s": {"rev-vdW-DF2": [-14.7, -9.9, -6.5], "r²SCAN+rVV10": [-17.1, -11.8, -8.2], "optB88-vdW": [-14.0, -9.3, -6.0], "RPBE": [-16.4, -11.3, -7.7], "range": [3.1, 2.5, 2.2], "range_without_RPBE": [3.1, 2.5, 2.2]}}, "from_the_gas": {"about": "Of an ideal gas that is trapped at every collision, and then either leaves or takes this step, on 15 sites a nm². It assumes a free way to where the path begins, which may be a ready hole in the layer, so the real chance may be orders of magnitude lower.", "collisions_per_site_and_s_at_10_Pa": [10000.0, 9300.0, 8600.0], "log10_chance_per_collision_if_the_way_in_is_free": {"rev-vdW-DF2": [-12.9, -11.5, -10.5], "r²SCAN+rVV10": [-9.7, -8.9, -8.3], "optB88-vdW": [-15.4, -13.6, -12.3], "RPBE": [-33.4, -28.5, -25.0], "range": [23.7, 19.6, 16.7], "range_without_RPBE": [5.7, 4.7, 4.0]}}}, "in_rev-vdW-DF2": {"apart": {"Si2H6*": "Si to 1 Co; H to 1 Co", "SiH3*": "Si to 2 Co and 2 Si; H to 1 Co"}, "along_the_path": {"before": {"eV_against_the_top_on_the_structures_mesh": -1.24, "parting_Si1–Si5_Å": 2.59, "bonded": "Si to 2 Co and 2 Si; H to 1 Co; Si to 1 Co and 1 Si; H to 1 Si"}, "top": {"eV_against_the_top_on_the_structures_mesh": 0.0, "parting_Si1–Si5_Å": 3.03, "bonded": "Si to 2 Co and 1 Si (×2); H to 1 Co"}, "after": {"eV_against_the_top_on_the_structures_mesh": -0.37, "parting_Si1–Si5_Å": 3.62, "bonded": "Si to 2 Co and 2 Si; H to 1 Co; Si to 2 Co and 3 Si; H to 1 Si"}}, "at_the_top": {"bonds_to_the_slab_Å": {"Si1–Co(s)": [2.23, 2.54], "Si1–Si(s)": [2.68], "H2–Co(s)": [1.6], "Si5–Co(s)": [2.48, 2.67], "Si5–Si(s)": [2.79]}, "own_bonds_Å": {"Si1–H2": 1.68, "Si1–H3": 1.49, "Si1–H4": 1.49, "Si5–H6": 1.48, "Si5–H7": 1.5, "Si5–H8": 1.5}, "bader_charge_e": 0.16, "bader_charges_e": {"Si1": 1.77, "H2": -0.47, "H3": -0.62, "H4": -0.6, "Si5": 1.96, "H6": -0.63, "H7": -0.64, "H8": -0.61}, "work_function_eV": {"the_layer_alone": 5.52, "with_it": 5.45}, "wavenumbers_cm-1": "58i 153 191 206 226 309 330 410 448 530 539 626 651 828 907 937 991 1232 1470 2053 2078 2176 2195 2228", "to_the_nearest_spectators_Å": ["H6–P(l) 2.80", "Si5–P(l) 3.35", "Si1–P(l) 3.60"], "structure_Å": "Si1 0.00 0.00 1.54; H2 1.48 -0.33 0.82; H3 -0.06 -1.12 2.52; H4 0.65 1.11 2.30; Si5 -1.89 2.36 1.60; H6 -0.51 2.73 1.98; H7 -2.61 3.61 2.03; H8 -2.42 1.39 2.62; Co(s) 1.08 -0.40 -0.72; Si(s) -0.64 -1.96 -0.16; Co(s) -1.51 0.31 -0.07; Co(s) -2.15 2.75 -0.84; Si(s) -3.73 1.16 -0.13; P(l) 2.11 3.72 1.97; P(l) -5.01 3.48 2.10; P(l) 1.79 -3.07 2.10"}}, "doubts": ["Some of these results are doubtful; see the notes after them."], "notes_on_the_results": {"doubts": ["In rev-vdW-DF2 1 of 3 starts of Si2H6* on the clean face didn't stay as they were. The lowest of those became SiH3SiH2* + H*, 0.05 eV above the given state, which may be short-lived.", "On PET-MAD 16 of 40 starts of Si2H6* on the clean face broke up, so it may split as it lands. Its state is only the lowest that stayed whole."]}, "run_times": ["a search for a fragment's layers with the learned potential PET-MAD (132 atoms): 3,594 s on 16 vCPUs (AMD EPYC).", "anneals by molecular dynamics, and relaxations with a learned potential, and not DFT (116 atoms): 90 s on one shared H100.", "relaxations with a learned potential, and not DFT (116 atoms): 2 s on one shared H100.", "rev-vdW-DF2 relaxation of a slab in our DFT code, 5 runs (116 atoms): 132 to 266 s each on 16 vCPUs (AMD EPYC, Intel Xeon).", "rev-vdW-DF2 single point on a slab in our DFT code, with a search for lower electronic states, 3 runs (116 to 124 atoms): 25 to 815 s each on 16 vCPUs (AMD EPYC).", "a search for a fragment's poses with the learned potential PET-MAD (104 atoms): 581 s on 16 vCPUs (AMD EPYC).", "a search for a step's saddles with the learned potential PET-MAD, 2 runs (104 to 124 atoms): 1,482 to 4,240 s each on 16 vCPUs (AMD EPYC).", "a search for a fragment's poses among spectators with the learned potential PET-MAD (124 atoms): 1,159 s on 16 vCPUs (AMD EPYC).", "rev-vdW-DF2 search for a saddle and its ends in our DFT code, with the learned potential PET-MAD choosing the steps (124 atoms): 1,973 s on 16 vCPUs (AMD EPYC).", "r²SCAN+rVV10 single point on a slab in our DFT code, with a search for lower electronic states, 2 runs (116 to 124 atoms): 172 to 342 s each on 16 vCPUs (AMD EPYC, Intel Xeon).", "optB88-vdW single point on a slab in our DFT code, with a search for lower electronic states, 2 runs (116 to 124 atoms): 64 to 99 s each on 16 vCPUs (AMD EPYC).", "RPBE single point on a slab in our DFT code, with a search for lower electronic states, 2 runs (116 to 124 atoms): 47 to 52 s each on 16 vCPUs (AMD EPYC).", "rev-vdW-DF2 force constants of an adsorbate by finite differences in our DFT code, 2 runs (124 atoms): 340 to 543 s each on 16 vCPUs (AMD EPYC)."]}